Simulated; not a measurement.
{"molecule": "nPrOH", "what": "The cross section and rate for the ionisation of 1-propanol by electrons, with its polarisability, in the gas", "formula": "C3H8O", "smiles": "CCCO", "about": "Each species is calculated as one molecule in vacuum, in its lowest form found. Molecules are chosen to fill series, and some have never been made.", "series": ["The ions of the hydroxyl compounds ROH, in the gas"], "method": {"structure": "The lowest form found of the neutral, a singlet, from starts that the learned potential OrbMol-v2 proposed. It was relaxed in ωB97X-D3(BJ), in PySCF.", "cross_section": "The binary-encounter-Bethe (BEB) model of Kim and Rudd (Phys. Rev. A 50, 3954), a formula with no fitted constant, on the binding and kinetic energies of Hartree–Fock orbitals from PySCF 2.15.1. Those are in def2-TZVP. The level with the largest share (97%) of the orbital that ωB97X-D3(BJ)'s ion lacks is moved to ωB97M-V's vertical ionisation energy, as is any that lies above that, and the others keep Hartree–Fock's energies, which are often too deep. The rates depend strongly on those levels, so they're rougher than the peak. It's the total over all the ions that a collision gives, but leaves out excitation followed by autoionisation. Orbitals of like energies are listed together.", "on_G₀W₀'s_levels": "The same sum, on ωB97X-D3(BJ)'s orbitals in that basis, with their binding energies from PySCF's G₀W₀ (density-fitted, by analytic continuation), and with no level moved. Each estimates a band of the photoelectron spectrum, without spin–orbit coupling, though beyond about 20 eV a real band often breaks up into satellites. Levels that DFT puts deeper than 40 eV only keep DFT's energies, and are marked so. A level's make-up is Löwdin's, in the free atoms' orbitals.", "dipole_and_polarisability": "ωB97M-V without its VV10 term, in PySCF, with all electrons in x2c-TZVPPall and diffuse functions. The polarisability is the electronic part alone, from the dipole in small static fields."}, "checks_against_measurements": ["On 13 measured peak cross sections of main-group molecules (etchants, CO2 and halides of Si, Ga, Ge and Sn), BEB on Hartree–Fock's levels is off by a mean of 1.54 Å² (20.6%), and it misses the limits that were set beforehand (20% in values, 50% in their differences, and 85% of those with the right sign). Its mean signed error is -9.8%, and its largest is 3.71 Å². Its differences between related molecules are 38% off, and 10 of the 11 that are clearly not zero have the right sign. On those 13, BEB on G₀W₀'s levels is off by 22.7%, and misses the limits too. On 7 more (alcohols, oxides of nitrogen and C2H2), which are too few to judge, the two are off by 12.5% and 20.6%, or 16.1% and 19.5% with a rough value for SiMe4.", "The rates, and the cross sections away from the peak, aren't checked.", "On 240 measured photoelectron bands up to 20 eV, of 50 small closed-shell molecules with no metal (matched in order), G₀W₀ is off by a mean of 0.24 eV (1.6%) and at most 1.0 eV, which passes the limit of 3% that was set beforehand. On 58 measured first bands of closed shells, many with heavy atoms, G₀W₀ is off by a mean of 0.15 eV (1.3%) and at most 0.5 eV, which passes the limit of 3% that was set beforehand. Radicals' aren't checked.", "On 16 measured polarisabilities (of hydrides, halides, three metallocenes and OsO4), ωB97M-V is off by a mean of 0.31 Å³ (3.6%), which passes the limit of 6% that was set beforehand, as do its trends. Its mean signed error is -2.2%, and its largest is 0.93 Å³. Its differences between related molecules are 11% off, and 23 of the 23 that are clearly not zero have the right sign."], "vertical_ionisation_energy_eV": {"ωB97M-V": 10.5, "PBE0-D3(BJ)": 10.31, "r²SCAN-D4": 10.11, "B2GP-PLYP-D3(BJ)": 10.67, "CCSD(T)": 10.72}, "Hartree–Fock_orbitals_[binding_eV,kinetic_eV,electrons]": [[11.9, 49.2, 2, "moved to the ionisation energy"], [12.7, 37.8, 2], [13.1, 30.9, 2], [13.6, 38.8, 2], [14.6, 43.2, 2], [15.8, 35.0, 4], [17.4, 30.9, 2], [19.1, 41.2, 2], [21.6, 36.7, 2], [24.9, 38.7, 2], [28.5, 37.4, 2], [36.9, 68.7, 2], [305.6, 435.9, 6], [559.2, 794.4, 2]], "BEB_cross_section_Å²": {"12 eV": 0.135, "15 eV": 0.795, "20 eV": 2.75, "30 eV": 6.0, "50 eV": 8.96, "70 eV": 9.76, "100 eV": 9.7, "200 eV": 7.89, "500 eV": 4.71, "1000 eV": 2.87}, "its_peak": {"eV": 81, "Å²": 9.84}, "BEB_rate_coefficient_for_Maxwellian_electrons_m³_per_s": {"kT = 2 eV": {"value": 1.2e-16, "with_the_methods'_highest_and_lowest_ionisation_energies": [1.1e-16, 1.4e-16]}, "kT = 3 eV": {"value": 1.2e-15, "with_the_methods'_highest_and_lowest_ionisation_energies": [1.2e-15, 1.3e-15]}, "kT = 5 eV": {"value": 9.7e-15, "with_the_methods'_highest_and_lowest_ionisation_energies": [9.5e-15, 1e-14]}, "kT = 10 eV": {"value": 5.8e-14, "with_the_methods'_highest_and_lowest_ionisation_energies": [5.8e-14, 6e-14]}}, "on_G₀W₀'s_levels": {"G₀W₀_levels_[binding_eV,kinetic_eV,electrons,make-up]": [[10.8, 55.6, 2, "70% O 2p"], [12.0, 42.2, 2, "48% C 2p, 26% H 1s"], [12.5, 31.6, 2, "53% C 2p, 42% H 1s"], [12.8, 37.3, 2, "60% C 2p, 23% H 1s"], [13.6, 44.1, 2, "37% C 2p, 36% O 2p"], [14.9, 34.1, 4, "57% C 2p, 24% H 1s"], [16.2, 29.1, 2, "60% C 2p, 24% H 1s"], [17.9, 40.6, 2, "40% O 2p, 33% C 2p"], [19.7, 37.9, 2, "34% H 1s, 30% C 2s"], [22.3, 39.9, 2, "43% C 2s, 29% H 1s"], [25.0, 38.5, 2, "58% C 2s, 24% H 1s"], [31.8, 68.6, 2, "63% O 2s"], [279.6, 435.5, 6, "99% C 1s", "DFT's"], [522.7, 793.8, 2, "100% O 1s", "DFT's"]], "BEB_cross_section_Å²": {"12 eV": 0.0895, "15 eV": 0.983, "20 eV": 3.26, "30 eV": 6.85, "50 eV": 9.96, "70 eV": 10.7, "100 eV": 10.6, "200 eV": 8.55, "500 eV": 5.07, "1000 eV": 3.09}, "its_peak": {"eV": 78, "Å²": 10.8}, "BEB_rate_coefficient_for_Maxwellian_electrons_m³_per_s": {"kT = 2 eV": 1.4e-16, "kT = 3 eV": 1.4e-15, "kT = 5 eV": 1.1e-14, "kT = 10 eV": 6.7e-14}, "agreement": "Its first level, at 10.83 eV, is 3% above ωB97M-V's vertical ionisation energy. Its peak is 10% above that on Hartree–Fock's levels, and its rate at kT = 3 eV is 18% above theirs."}, "in_ωB97M-V": {"dipole_moment_D": 1.51, "mean_polarisability_Å³": 6.75}, "atoms_in_ωB97X-D3(BJ)_Å": "C 0.000 0.000 0.000; C -0.954 -1.191 -0.003; C -2.382 -0.802 -0.341; O -2.405 -0.294 -1.672; H 1.020 -0.313 0.236; H 0.008 0.489 -0.976; H -0.305 0.741 0.746; H -0.620 -1.940 -0.729; H -0.957 -1.677 0.979; H -2.735 -0.039 0.367; H -3.038 -1.678 -0.254; H -3.298 -0.002 -1.873", "run_times": ["ωB97X-D3(BJ) relaxations of a neutral species, with its vibrations, and its single points in four functionals and with spin–orbit coupling, and its ions at that structure, its Hartree–Fock orbitals and its dipole in small fields, in PySCF (12 atoms): 387 s on 4 vCPUs (AMD EPYC).", "ωB97X-D3(BJ) single points of a neutral and its cation, with the neutral's Hartree–Fock orbitals and G0W0 levels, in PySCF (12 atoms): 15 s on 4 vCPUs (AMD EPYC)."]}